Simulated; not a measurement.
{"formula": "CaLaCrVO6", "space_group": "Pc", "property": "dielectric response", "method": {"name": "r²SCAN+U (U = 1 eV on Cr and 1 eV on V) finite displacements for the vibrations and the Born charges, by forces and Berry phases, and HSE06 perturbation theory for the electronic permittivity, at 0 K, in its magnetic order", "program": "dft", "known_error": "In our tests of this method on magnetic insulators in which HSE06 gave a value, most of them with a U, the electronic permittivity was typically 5% from the measured one (12 crystals, whose mean errors reached 10%), and the static one typically 7% (15, many measured at room temperature, whose mean errors reached 21%)."}, "notes": ["Perturbation theory here doesn't take r²SCAN with spin, so the electronic permittivity is HSE06's, on the same structure.", "The indices and the reflectance, at normal incidence, hold well below the gap and above the vibrations, and the polarisability is by Clausius and Mossotti's relation. A single permittivity is a mean over directions, and the single index and the reflectance follow from the mean electronic permittivity. The principal indices are listed lowest first, and the birefringence is their spread.", "Tensors have x along a and y in the plane of a and b, and a Born tensor is that of the atom at its site's listed position, with a row for each direction of the field. An element's sites are numbered in the structure's order.", "The listed frequencies are harmonic, at Γ and transverse, with each degenerate set given once. Stability away from Γ wasn't calculated.", "The static permittivity is for a cell that keeps its shape, so it leaves out any part from a piezoelectric strain.", "The remaining notes are on the crystal's structure and ground state.", "In our tests on oxides, the gap in r²SCAN with a U missed measured ones by 0.5 eV on average, and was about as often too wide as too narrow.", "r²SCAN+U can choose the wrong magnetic order, or give one to a crystal that really has none."], "caution": "Some of these results are doubtful; see the notes after them.", "values": {"static_permittivity": 27.2, "electronic_permittivity": 5.25, "ionic_permittivity": 21.9, "refractive_index": 2.29, "principal_refractive_indices": [2.257, 2.293, 2.325], "birefringence": 0.068, "reflectance_below_the_gap": 0.154, "electronic_polarisability_Å3_per_formula_unit": 15.8, "static_permittivity_tensor": [[29.2, 0, -2.3], [0, 27.9, 0], [-2.3, 0, 24.5]], "electronic_permittivity_tensor": [[5.4, 0, -0.03], [0, 5.26, 0], [-0.03, 0, 5.1]], "born_charges_e": [{"site": "Ca", "mean": 2.5, "tensor": [[2.58, 0.24, -0.06], [-0.02, 2.47, 0.02], [0.02, -0.03, 2.45]]}, {"site": "La", "mean": 4.32, "tensor": [[4.52, 0.41, -0.04], [0.09, 4.23, 0.07], [0.07, 0.01, 4.22]]}, {"site": "Cr", "mean": 3.7, "tensor": [[3.81, -0.04, 0.22], [-0.16, 3.53, -0.17], [-0.11, -0.16, 3.75]]}, {"site": "V", "mean": 6.02, "tensor": [[6.53, -0.53, -0.56], [-1.0, 6.08, 0.22], [0.21, 0.15, 5.46]]}, {"site": "O1", "mean": -2.81, "tensor": [[-3.46, 1.22, 0.05], [1.46, -3.03, -0.33], [-0.13, -0.14, -1.94]]}, {"site": "O2", "mean": -2.75, "tensor": [[-3.05, 1.07, -0.15], [1.06, -3.31, -0.4], [-0.14, -0.38, -1.9]]}, {"site": "O3", "mean": -2.66, "tensor": [[-3.02, 1.09, 0.34], [1.04, -3.14, 0.04], [0.3, 0.12, -1.82]]}, {"site": "O4", "mean": -2.9, "tensor": [[-3.6, 1.22, 0.48], [1.44, -3.12, -0.01], [0.29, 0.18, -1.99]]}, {"site": "O5", "mean": -2.68, "tensor": [[-1.75, 0.13, -0.11], [0.16, -2.13, -0.1], [-0.21, -0.04, -4.17]]}, {"site": "O6", "mean": -2.73, "tensor": [[-2.56, 0.13, -0.17], [0.18, -1.59, -0.07], [-0.3, -0.06, -4.06]]}], "infrared_active_frequencies_cm-1": [93, 105, 111, 131, 144, 156, 157, 165, 167, 171, 173, 178, 185, 192, 206, 216, 227, 245, 259, 265, 276, 287, 292, 300, 303, 318, 323, 335, 337, 341, 349, 351, 364, 369, 376, 385, 390, 397, 421, 433, 442, 451, 456, 483, 507, 521, 525, 540, 542, 557, 562, 571, 571, 592, 686, 742, 758], "permittivity_that_each_adds": [0.08, 0.44, 0.03, 0.24, 0.66, 0.78, 0.58, 0.88, 0.03, 0.59, 1.13, 1.8, 0.01, 1.16, 0.7, 0.1, 0.49, 0.01, 0.07, 0.25, 0.27, 0.06, 0.0, 0.04, 1.79, 0.21, 2.23, 0.0, 0.11, 0.18, 0.04, 2.41, 0.98, 0.65, 0.07, 0.05, 0.71, 0.34, 0.0, 0.0, 0.02, 0.0, 0.03, 0.03, 0.03, 0.29, 0.02, 0.53, 0.04, 0.03, 0.24, 0.02, 0.45, 0.02, 0.0, 0.0, 0.0], "other_optical_frequencies_cm-1": [], "highest_polar_longitudinal_frequency_cm-1": 769}, "structure": {"cell": {"a": 5.395, "b": 5.42, "c": 9.405, "beta": 124.64}, "sites": [["Ca", "2a", 0, 0.2127, 0], ["La", "2a", 0.4889, 0.2733, 0.4976], ["Cr", "2a", 0.7423, 0.2515, 0.2482], ["V", "2a", 0.2444, 0.2508, 0.7501], ["O", "2a", 0.0008, 0.4578, 0.7841], ["O", "2a", 0.0584, 0.0314, 0.2838], ["O", "2a", 0.4154, 0.4656, 0.2091], ["O", "2a", 0.4851, 0.0351, 0.72], ["O", "2a", 0.5637, 0.2613, 0.9982], ["O", "2a", 0.9312, 0.2325, 0.5005]], "relaxed_in": "r²SCAN+U (U = 1 eV on Cr and 1 eV on V)", "starting_structure": "a calculated one from the Materials Project"}, "ground_state": {"method": "r²SCAN+U", "program": "dft", "energy_above_hull_meV_per_atom": 11, "magnetic_order": "antiferromagnetic"}, "notes_on_the_results": {"notes": ["Of the 21.9 that the ions add to the mean permittivity, 2.41 comes from the vibration at 351 cm⁻¹ (kinetic energy 53% O, 26% V and 20% Cr), 2.23 from that at 323 cm⁻¹ (61% O, 27% Cr and 10% V) and 1.80 from that at 178 cm⁻¹ (37% O, 30% La, 12% V and 12% Cr). The lowest vibration that adds 0.1 or more is at 105 cm⁻¹ (81% La), and adds 0.44. The polar vibrations' mean frequency, weighted by what each adds and taken over inverse squares, is 220 cm⁻¹.", "The lowest optical vibration's kinetic energy is 87% La, and the highest one's 100% O.", "Where the gap without exact exchange is narrow or closed, as it is here, HSE06's electronic permittivity can be far off.", "For comparison, the crystal was relaxed again and calculated wholly in PBEsol, with a U of 2.8 eV on Cr and 2.4 eV on V. Its volume there is 1.4% smaller. Its gap on the k-mesh is then 1.14 eV. That gives a mean electronic permittivity of 6.75 and a static one of 27.8, with the lowest vibration at 94 cm⁻¹. That relaxation, and any run in PBEsol with phonons or Berry phases, count in this record's times, but not in its values."]}, "run_times": {"this_property": ["r²SCAN+U finite-difference Γ-point phonons with their ground state (40 atoms, 60 k-points, spin-polarised): 21 min on one H100 GPU.", "r²SCAN+U single point with Berry-phase polarisation, 15 runs (40 atoms, 100 k-points, spin-polarised): 45 to 61 s each on one H100 GPU, summing to 14 min.", "r²SCAN+U single point with Berry-phase polarisation, 46 runs (40 atoms, 100 k-points, spin-polarised): 7.0 to 20 min each on 16 vCPUs, summing to 8.3 h.", "HSE06 single point (40 atoms, 16 k-points, spin-polarised): 25 min on 16 vCPUs (AMD EPYC).", "HSE06 DFPT permittivity and Born charges with their ground state (40 atoms, 16 k-points, spin-polarised): 2.2 h on 32 vCPUs (AMD EPYC).", "PBEsol+U single point, 2 runs (40 atoms, 3×3×3 k-mesh, spin-polarised): 43 to 60 s each on 4 vCPUs (Intel Xeon).", "PBEsol+U single point (40 atoms, 100 k-points, spin-polarised): 5 s on one H100 GPU.", "PBEsol+U search for the lowest filling of the orbitals (40 atoms, 9 k-points, spin-polarised, light settings): 8.3 min on 4 vCPUs (Intel Xeon Platinum 8488C).", "PBEsol+U relaxation (40 atoms, 3×3×3 k-mesh, spin-polarised, 7 steps): 81 s on 4 vCPUs (AMD EPYC 9R45).", "PBEsol+U single point with band energies (40 atoms, 100 k-points, bands at 45 k-points, spin-polarised): 6 s on one H100 GPU.", "PBEsol+U single point with band energies (40 atoms, 100 k-points, bands at 21 k-points, spin-polarised): 7.3 min on 4 vCPUs (Intel Xeon Platinum 8259CL).", "PBEsol+U DFPT Γ-point phonons, permittivity and Born charges with their ground state (40 atoms, 60 k-points, further k-points of its own for the field's response, spin-polarised): 37 min on 16 vCPUs (Intel Xeon).", "Together these used 222 vCPU-hours and 36 min of an H100."]}}